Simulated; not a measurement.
{"formula": "AgP3Se6", "space_group": "C2", "property": "orbital make-up of the electronic states", "method": {"name": "r²SCAN+rVV10, with Löwdin's projections of the states", "program": "our DFT code", "known_error": "In our tests on 61 crystals, our DFT code and VASP agreed within 0.05 eV on a centre and 1 point on a share nine times in ten, but another choice of orbitals often changes a share by 10 to 60% of itself, and typically moves a centre by 0.1 eV, or by 0.3 for an early metal's d and 0.7 for a metal's p."}, "notes": ["Our DFT code projects the states on free atoms' orbitals, made orthogonal by Löwdin's method, and our own script averages over energy, so counts and shares are approximate.", "A shell's centre is the mean energy of the middle 80% of its filled states, over all its element's atoms, and its marks are the means around their 10% and 90% points. Its count includes its share of the bonds, so a formally empty shell has one too.", "Energies are from the valence-band top, and states are counted down to −12 eV, or −17 for P 3p and Se 4p. A shell may have gaps between its marks, so its centre is a mean and needn't be a level. Weight in a distant band can pull a mark far out, and the centre too.", "The shares of the highest filled and the lowest empty state are means over any states that are degenerate with them. Those within 0.3 eV can differ, since a flatter band nearby can outweigh that state.", "The rest of the states lies in shells that aren't named, such as most elements' outer s, or in no orbital, as between the atoms. Most metals' empty p shells aren't projected on, so their neighbours' counts and shares take in part of that weight.", "These states are calculated without spin–orbit coupling, which would split Se 4p.", "The remaining notes are on the crystal's structure and ground state.", "r²SCAN+rVV10 puts Cu's and Ag's filled d levels too high, so such a compound's gap is typically 0.6 to 1.1 eV too narrow, and can close."], "caution": "The crystal's structure or ground state is in some doubt; see the notes after the results.", "structure": {"cell": {"a": 6.254, "b": 11.385, "c": 6.98, "beta": 105.9}, "sites": [["Ag", "2a", 0, 0, 0], ["P", "2a", 0, 0.3367, 0], ["P", "4c", 0.0501, 0.6828, 0.1655], ["Se", "4c", 0.2197, 0.5225, 0.2793], ["Se", "4c", 0.2402, 0.341, 0.747], ["Se", "4c", 0.224, 0.1976, 0.2397]], "relaxed_in": "r²SCAN+rVV10", "starting_structure": "a calculated one, made by putting other elements into a structure from the Materials Project or the Crystallography Open Database and relaxing it with the learned potential PET-OMat"}, "values": {"filled_shells": {"Ag 4d": {"electrons_per_atom": 9.9, "centre_eV": -3.49, "lower_mark_eV": -4.3, "upper_mark_eV": -1.9}, "P 3p": {"electrons_per_atom": 3.0, "centre_eV": null, "lower_mark_eV": null, "upper_mark_eV": -2.8}, "Se 4p": {"electrons_per_atom": 4.3, "centre_eV": -3.24, "lower_mark_eV": -7.1, "upper_mark_eV": -0.8}}, "shares_within_0.3_eV_of_the_valence_band_top_percent": {"Se 4p": 77, "Ag 4d": 7, "P 3p": 3, "the rest": 13}, "shares_within_0.3_eV_of_the_conduction_band_bottom_percent": {"P 3p": 39, "Se 4p": 38, "Ag 4d": 1, "the rest": 22}, "shares_of_the_highest_filled_state_percent": {"Se 4p": 77, "Ag 4d": 4, "P 3p": 2, "the rest": 17}, "shares_of_the_lowest_empty_state_percent": {"P 3p": 41, "Se 4p": 34, "Ag 4d": 1, "the rest": 24}}, "ground_state": {"method": "r²SCAN+rVV10", "program": "our DFT code", "energy_above_hull_meV_per_atom": 13, "magnetic_order": "none"}, "notes_on_the_results": {"notes": ["Part of P 3p lies far down, among the s bands, which pull its lower mark down to −13.8 eV, and can pull its centre too, which comes out at −6.43 eV, so neither is given as a value.", "The remaining notes are on the crystal's structure and ground state.", "The crystal's relaxation moved far from the starting structure."]}, "run_times": {"this_property": ["Our DFT code, r²SCAN+rVV10 single point with density of states (10 atoms, 100 k-points, 1,089-point k-mesh for the density of states): 53 s on 16 vCPUs (AMD EPYC)."]}}